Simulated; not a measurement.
{"formula": "Rb2IrO2F4", "space_group": "C2/m", "property": "relaxed structure and formation energy", "method": {"name": "r²SCAN", "program": "Our DFT code, and our DFT code for spin–orbit coupling, in r²SCAN's locally collinear form", "known_error": "On oxides and halides in our tests, it missed measured formation enthalpies by 0.07 eV per atom and volumes by 1% on average. Its competing phases and elements may have used any of our builds. Put on one zero, their energies agreed within 0.13 meV per atom in nine of ten, but about one magnetic run in fifty ended in another state."}, "notes": ["A learned potential took the relaxation's first steps, and DFT finished it. No distortion of lower symmetry was looked for, except any that an order of spins or orbitals brings, so the crystal may be unstable against one.", "The values with spin–orbit coupling rest on a further run, with no atom moved and the spins started along c. All the others leave it out. In our tests on six compounds, our DFT code and VASP differed by 0.01 eV per atom on average in the coupling's effect on the formation energy.", "The hull is built from a list of measured and predicted phases of these elements, in the same method. Most of those were relaxed by a learned potential and then loosely by DFT, which in a few left the potential's cell as it was.", "In our tests the cohesive energies of 22 transition metals missed by 0.4 eV per atom on average, and a compound carries its elements' errors in proportion.", "The formation energy is relative to bcc Rb, fcc Ir, O₂ molecules and F₂ molecules.", "Our list of phases has no other structure of this formula, so none was compared.", "Its gap is called direct or indirect in the zone of the magnetic cell, which is twice as large as the crystal's primitive cell and folds its bands.", "The magnetic orders were compared without spin–orbit coupling, which is strong on Ir, and can change which is lowest.", "r²SCAN can choose the wrong magnetic order, or give one to a crystal that really has none."], "caution": "Some of these results are doubtful; see the notes after them.", "structure": {"cell": {"a": 10.215, "b": 6.038, "c": 4.788, "beta": 91.13}, "sites": [["Rb", "4i", 0.3347, 0, 0.7028], ["Ir", "2a", 0, 0, 0], ["O", "4i", 0.1397, 0, 0.2281], ["F", "8j", 0.0813, 0.2385, 0.7852]], "relaxed_in": "r²SCAN", "before_relaxation": {"source": "a calculated one from the Alexandria database", "space_group": "C2/m", "cell": {"a": 10.396, "b": 6.163, "c": 4.96, "beta": 91.91}, "sites": [["Rb", "4i", 0.3342, 0, 0.7023], ["Ir", "2a", 0, 0, 0], ["O", "4i", 0.1391, 0, 0.2285], ["F", "8j", 0.0815, 0.2361, 0.7909]]}}, "values": {"formation_energy_eV_per_atom": -1.991, "energy_above_hull_meV_per_atom": 25, "cohesive_energy_eV_per_atom": 3.97, "band_gap_eV": 0.37, "gap_is_direct": false, "least_direct_gap_eV": 0.43, "density_g_per_cm3": 5.3, "volume_Å3_per_atom": 16.4, "magnetic_order": "antiferromagnetic", "kind_of_order_is_decided_in_this_method": true, "net_moment_μB_per_formula_unit": 0.0, "formation_energy_with_spin_orbit_eV_per_atom": -2.011, "band_gap_with_spin_orbit_eV": 0.58, "dimensions_of_bonding": 3, "is_polar": false, "nearest_neighbours_Å": {"Ir–O": 1.78, "Ir–F": 1.96, "Rb–F": 2.96}, "neighbours": {"Rb": "8 F (2 at 2.96, 4 at 2.99 and 2 at 3.03 Å) and 4 O (1 at 2.99, 2 at 3.05 and 1 at 3.24 Å) [RbF₈O₄ anticuboctahedron]", "Ir": "2 O at 1.78 Å (180° apart) and 4 F at 1.96 Å [IrO₂F₄ octahedron, angles 86 to 94°]", "O": "1 Ir at 1.78 Å and 4 Rb (1 at 2.99, 2 at 3.05 and 1 at 3.24 Å)", "F": "1 Ir at 1.96 Å and 4 Rb (1 at 2.96, 2 at 2.99 and 1 at 3.03 Å)"}, "shortest_distances_of_other_pairs_Å": {"Rb–Ir": 3.73, "Rb–Rb": 3.93}, "lowest_mixture_of_other_formulas": [{"formula": "Rb2IrF6", "space_group": "P-3m1", "share_of_atoms": 0.5, "formation_energy_eV_per_atom": -2.434, "structure_is_from": "the Materials Project"}, {"formula": "RbF", "space_group": "Fm-3m", "share_of_atoms": 0.222, "formation_energy_eV_per_atom": -2.87, "structure_is_from": "the Materials Project"}, {"formula": "IrO2", "space_group": "P4_2/mnm", "share_of_atoms": 0.167, "formation_energy_eV_per_atom": -0.949, "structure_is_from": "the Materials Project"}, {"formula": "O2", "space_group": "C2/m", "share_of_atoms": 0.111, "formation_energy_eV_per_atom": -0.028, "structure_is_from": "the Materials Project"}], "energy_above_that_mixture_meV_per_atom": 25}, "notes_on_the_results": {"notes": ["Without a U, the gap in r²SCAN of a compound with moments on an open d shell can be several times too narrow.", "Spin–orbit coupling takes its largest spin moment from 0.30 to 0.16 μB.", "The two runs' gaps are 0.59 eV with the coupling and 0.39 eV without it, and the gap that is given adds that change to the ground state's own. The spins' common axis was held where it started, and another may be lower in energy.", "With spin–orbit coupling, Ir's spin density can point many ways within each atom, and r²SCAN has no unique form for that. The run with it takes the locally collinear form, which follows the spin's direction at each point. The gap and Ir's spin can depend strongly on that choice, and on the code. The projected form, which is our DFT code's default and takes only the spin along one axis, tends to give narrower gaps, and the multicollinear form wider ones. None is known to be the most accurate. We haven't tested this form's energies or densities of states against another code."]}, "run_times": {"relaxation_and_ground_state": ["The learned potential PET-MAD, first guess at the structure, which DFT may not use (9 atoms): 18 s on 4 vCPUs (AMD EPYC).", "Our DFT code, r²SCAN single point, 9 runs: from 4 s (9 atoms, 80 k-points, light settings) to 10 s (9 atoms, 96 k-points, spin-polarised, light settings) on 4 vCPUs, summing to 60 s.", "Our DFT code, r²SCAN single point, 5 runs (spin-polarised): from 6 s (18 atoms, 40 k-points, light settings) to 14 s (18 atoms, 120 k-points) on 16 vCPUs (Intel Xeon), summing to 49 s.", "Our DFT code, r²SCAN relaxation (9 atoms, 120 k-points, spin-polarised, 6 steps): 16 s on 16 vCPUs (Intel Xeon).", "Our DFT code, r²SCAN single point with band energies, 2 runs (18 atoms, 120 k-points, spin-polarised): 28 s (bands at 81 k-points) and 53 s (bands at 279 k-points) on 16 vCPUs (Intel Xeon).", "Our DFT code, r²SCAN single point with band energies (18 atoms, 60 k-points, bands at 12 k-points, spin-polarised): 10 s on 16 vCPUs (Intel Xeon).", "Our DFT code, r²SCAN+SOC single point with band energies (18 atoms, 60 k-points, bands at 12 k-points, with a search for the band edges over many further k-points): 5.5 min on 16 vCPUs (Intel Xeon).", "Together these used 2.2 vCPU-hours."]}}